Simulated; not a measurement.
{"formula": "Sb6O13", "space_group": "Imm2", "property": "effective masses", "method": {"name": "r²SCAN without spin–orbit coupling or phonons, as the bare bands' conductivity masses, averaged over each edge's carriers at 300 K", "program": "The DFT code and BoltzTraP2 26.3.1", "known_error": "In our tests against HSE06 with spin–orbit coupling, r²SCAN's mean masses were 8% off for the electrons of 12 semiconductors and 13% off for the holes of nine, which were mostly too light."}, "notes": ["A carrier's mass is the harmonic mean over directions.", "The distance to the next band is the least at one k-point, among the states within 0.1 eV of the edge.", "Coordinates of k are in the reciprocal axes of the conventional cell.", "The remaining notes are on the crystal's structure and ground state.", "The gap in r²SCAN is typically 20 to 30% too narrow, by our tests."], "values": {"electron_mass_mₑ": 0.5, "electron_masses_by_direction_mₑ": {"along a": 0.39, "along c": 0.54, "along b": 0.66}, "electron_density_of_states_mass_mₑ": 0.51, "effective_density_of_conduction_states_at_300_K_per_cm3": 9.1e+18, "conduction_bottom_at": "Γ", "distance_to_the_next_conduction_band_eV": 1.14, "hole_mass_mₑ": 2.2, "hole_masses_by_direction_mₑ": {"along a": 1.4, "along b": 1.8, "along c": 10}, "hole_density_of_states_mass_mₑ": 4.4, "effective_density_of_valence_states_at_300_K_per_cm3": 2.3e+20, "valence_top_at": "near k = (0, 0.6, 0)", "distance_to_the_next_valence_band_eV": 0.02}, "structure": {"cell": {"a": 7.235, "b": 7.259, "c": 10.422}, "sites": [["Sb", "4c", 0.2349, 0, 0], ["Sb", "4c", 0.25, 0, 0.4875], ["Sb", "4d", 0, 0.2528, 0.2416], ["O", "2a", 0, 0, 0.1686], ["O", "2a", 0, 0, 0.5546], ["O", "2a", 0, 0, 0.9115], ["O", "2b", 0, 0.5, 0.3063], ["O", "2b", 0, 0.5, 0.9224], ["O", "8e", 0.1908, 0.2884, 0.1069], ["O", "8e", 0.1959, 0.2081, 0.3678]], "relaxed_in": "r²SCAN", "starting_structure": "a calculated one from the Materials Project"}, "ground_state": {"method": "r²SCAN", "program": "dft", "energy_above_hull_meV_per_atom": 55, "magnetic_order": "none"}, "run_times": {"this_property": ["r²SCAN single point with band energies, 5 runs (19 atoms, 48 k-points): from 12 s (bands at 40 k-points) to 50 s (bands at 320 k-points) on 16 vCPUs (AMD EPYC), summing to 2.6 min.", "r²SCAN single point with band energies, 2 runs (19 atoms, 48 k-points): 10 s (bands at 1 k-point) and 21 s (bands at 27 k-points) on 4 vCPUs (AMD EPYC).", "BoltzTraP2, band interpolation and Boltzmann transport (19 atoms, 5 bands, 526 irreducible k-points): 17 s on 4 vCPUs (AMD EPYC).", "Together these used 45 vCPU-minutes."]}}